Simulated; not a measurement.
{"material": "amorphous SiZrO₄ on Si", "family": "amorphous insulators on silicon, germanium and other cubic channels", "design": {"channel": "Si", "host": "Si", "guest": "Zr", "share": 0.5, "nitrogen": 0}, "what": "one periodic stack of amorphous SiZrO₄ and Si(001), with two interfaces", "formula": "Zr20O96Si108", "method": "A stack is periodic, with two abrupt interfaces on Si(001), and has no native oxide, interlayer, hydrogen or fixed charge. The insulator has just enough extra anions to take the electrons of the faces' cut bonds. The insulator was melted and quenched between the faces by the learned potential PET-MAD, with every mass set to 25 u, under restraints that keep the channel whole, its back bonds free of anions, the anions apart and the film unpolarised. Then r²SCAN relaxed it for up to about eight steps at one k-point, with the channel's inner planes held, and lined up the two sides by the potentials at their atoms. The insulator's edges are medians over 6 cells of the glass alone, which PET-MAD quenched and r²SCAN relaxed. They are from PBE0 with 1/ε∞ of exact exchange, in one snapshot of PET-MAD's zero-point and 300 K vibrations. The channel's edges are HSE06's at r²SCAN's lattice, with the valence edge raised as spin–orbit coupling raises r²SCAN's. The code is our DFT code, but for the channel's lattice and spin–orbit shift and the glass's ε∞, which are VASP's.", "check_against_measurements": {"summary": "This method failed its check, against internal photoemission from one group on 12 channels and photoemission from seven groups on silicon. Between channels, a change in the insulator's conduction edge over the channel's valence edge was 0.68 eV off (root mean square), where 0.5 was allowed and predicting no change gives 0.70. A change of insulator was 0.69 eV off for electrons, against 0.64, and 0.87 for holes, against 0.92. Without silica, both were about twice as far off as predicting no change. Against internal photoemission, the conduction edges of insulators other than silica lay 0.5 eV too low on silicon, on average, and 0.5 eV too high on germanium. Barriers for holes were 0.7 eV too high on average, and Al₂O₃'s and HfO₂'s on silicon 0.9 to 2.3 eV too high. Nine of the alloy channels weren't compared, SiGe among them. The channel's gap, which the barrier for electrons subtracts, is unchecked, as are the density, the permittivity and the bonds.", "properties": {}}, "caveats": ["The potential feels no long-range field, and it sets where the ions near the interface end up, and so the interface's dipole. Melting eight pairs again in r²SCAN moved their mean barriers by up to 0.7 eV, and the standard errors leave that out.", "A stack has a gap if r²SCAN gives it over 0.3 eV at its one k-point. The others are averaged in, and the mean is unsound if they are the majority.", "By our own rule, a cell is partly crystallised if its cations' strongest Bragg peak is over half a perfect crystal's. Glassy ones have 0.15 to 0.4 of it, and some lie between.", "The hybrid's gaps of these glasses can miss those of real films by about 2 eV either way. Silica's is 9.9 eV against a measured 8.9 (Afanas'ev and Stesmans, 2000)."], "against_photoemission": "This very pair wasn't compared. In the check's Si₀.₆Hf₀.₄O₂ on Si, the insulator's conduction edge over the channel's valence edge is 0.28 eV above one group's measured value, and the barrier for holes is 1.22 eV above one group's measured value. In the check's SiO₂ on Si, the insulator's conduction edge over the channel's valence edge is 0.11 eV below the median of 3 series of measurements (whose values span 0.2 eV), and the barrier for holes is 1.13 eV above the median of 5 series of measurements (whose values span 0.5 eV). In the check's ZrO₂ on Si, the insulator's conduction edge over the channel's valence edge is 0.57 eV below the median of 3 series of measurements (whose values span 1.0 eV), and the barrier for holes is 0.30 eV above the median of 3 series of measurements (whose values span 0.6 eV). This design may miss by another amount.", "this_stack": {"electron_barrier_ev": 1.745, "hole_barrier_ev": 4.446, "r2scan_gap_at_one_k_point_ev": 1.236}, "mean_of_all_stacks": {"electron_barrier_ev": 1.685, "hole_barrier_ev": 4.507, "percent_with_a_gap": 90.0}, "partly_crystallised": false, "strongest_bragg_peak_of_the_cations": 0.204, "mean_atom_of_the_channel_faces": {"bonds_to_insulator_anions": 2.0, "bonds_to_insulator_cations": 0.0, "bonds_along_the_face": 0.0, "share_with_under_four_bonds": 0.0}, "largest_force_left_ev_angstrom": 0.032, "quench_ps": 13.8, "structure_from_learned_potential": {"lattice_angstrom": [[10.88, 0.0, 0.0], [0.0, 10.88, 0.0], [0.0, 0.0, 31.296]], "sites_fractional": [["Si", 0.0265, 0.015, 0.4335], ["Si", 0.2268, 0.2311, 0.4356], ["Si", 0.966, 0.4824, 0.4424], ["Si", 0.2694, 0.771, 0.4268], ["Si", 0.4789, 0.9739, 0.4345], ["Si", 0.7589, 0.2724, 0.4336], ["Si", 0.5131, 0.5472, 0.4353], ["Si", 0.7316, 0.7457, 0.4328], ["Si", 0.1193, 0.3815, 0.3967], ["Si", 0.374, 0.1255, 0.3933], ["Si", 0.1285, 0.8825, 0.3866], ["Si", 0.3749, 0.6286, 0.3859], ["Si", 0.6157, 0.3851, 0.3941], ["Si", 0.8725, 0.1242, 0.394], ["Si", 0.6232, 0.8802, 0.3889], ["Si", 0.8766, 0.6293, 0.3943], ["Si", 0.9999, 0.252, 0.35], ["Si", 0.2554, 0.0061, 0.3459], ["Si", 0.0002, 0.7493, 0.3483], ["Si", 0.2453, 0.4965, 0.3487], ["Si", 0.4994, 0.2522, 0.3498], ["Si", 0.7523, 0.003, 0.3479], ["Si", 0.5025, 0.7535, 0.3453], ["Si", 0.7498, 0.503, 0.3494], ["Si", 0.125, 0.125, 0.3042], ["Si", 0.375, 0.375, 0.3042], ["Si", 0.125, 0.625, 0.3042], ["Si", 0.375, 0.875, 0.3042], ["Si", 0.625, 0.125, 0.3042], ["Si", 0.875, 0.375, 0.3042], ["Si", 0.625, 0.625, 0.3042], ["Si", 0.875, 0.875, 0.3042], ["Si", 0.0, 0.0, 0.2607], ["Si", 0.25, 0.25, 0.2607], ["Si", 0.0, 0.5, 0.2607], ["Si", 0.25, 0.75, 0.2607], ["Si", 0.5, 0.0, 0.2607], ["Si", 0.75, 0.25, 0.2607], ["Si", 0.5, 0.5, 0.2607], ["Si", 0.75, 0.75, 0.2607], ["Si", 0.125, 0.375, 0.2173], ["Si", 0.375, 0.125, 0.2173], ["Si", 0.125, 0.875, 0.2173], ["Si", 0.375, 0.625, 0.2173], ["Si", 0.625, 0.375, 0.2173], ["Si", 0.875, 0.125, 0.2173], ["Si", 0.625, 0.875, 0.2173], ["Si", 0.875, 0.625, 0.2173], ["Si", 0.0, 0.25, 0.1738], ["Si", 0.25, 0.0, 0.1738], ["Si", 0.0, 0.75, 0.1738], ["Si", 0.25, 0.5, 0.1738], ["Si", 0.5, 0.25, 0.1738], ["Si", 0.75, 0.0, 0.1738], ["Si", 0.5, 0.75, 0.1738], ["Si", 0.75, 0.5, 0.1738], ["Si", 0.125, 0.125, 0.1304], ["Si", 0.375, 0.375, 0.1304], ["Si", 0.125, 0.625, 0.1304], ["Si", 0.375, 0.875, 0.1304], ["Si", 0.625, 0.125, 0.1304], ["Si", 0.875, 0.375, 0.1304], ["Si", 0.625, 0.625, 0.1304], ["Si", 0.875, 0.875, 0.1304], ["Si", 0.0021, 0.0012, 0.0845], ["Si", 0.2533, 0.2478, 0.0853], ["Si", 0.0014, 0.4986, 0.089], ["Si", 0.2515, 0.7516, 0.0862], ["Si", 0.4994, 0.0021, 0.0878], ["Si", 0.7544, 0.2478, 0.0853], ["Si", 0.5047, 0.4978, 0.0844], ["Si", 0.7512, 0.7487, 0.0862], ["Si", 0.1241, 0.3764, 0.0451], ["Si", 0.3842, 0.1265, 0.041], ["Si", 0.1321, 0.8803, 0.0406], ["Si", 0.3816, 0.63, 0.0426], ["Si", 0.6355, 0.3738, 0.0398], ["Si", 0.882, 0.1273, 0.0389], ["Si", 0.6256, 0.8798, 0.0453], ["Si", 0.8844, 0.6244, 0.0448], ["Si", 0.9917, 0.2767, 0.9959], ["Si", 0.2807, 0.9845, 0.9967], ["Si", 0.0264, 0.7292, 0.0009], ["Si", 0.2296, 0.5231, 0.0052], ["Si", 0.5351, 0.2229, 0.997], ["Si", 0.7344, 0.0122, 0.9998], ["Si", 0.4855, 0.78, 0.0001], ["Si", 0.7888, 0.4815, 0.9998], ["O", 0.7377, 0.0152, 0.5435], ["O", 0.2806, 0.2866, 0.4801], ["O", 0.721, 0.2661, 0.7447], ["O", 0.3219, 0.6564, 0.8863], ["O", 0.4528, 0.446, 0.6134], ["O", 0.125, 0.1233, 0.4467], ["Si", 0.6531, 0.1832, 0.7807], ["O", 0.1314, 0.0876, 0.6341], ["O", 0.0638, 0.2293, 0.9524], ["O", 0.1682, 0.8291, 0.8622], ["O", 0.8122, 0.8407, 0.799], ["Zr", 0.9814, 0.4846, 0.8543], ["O", 0.3277, 0.5937, 0.5621], ["O", 0.7775, 0.6374, 0.7432], ["O", 0.6745, 0.2542, 0.5736], ["O", 0.9267, 0.6246, 0.6564], ["O", 0.3293, 0.2371, 0.8224], ["O", 0.9669, 0.7714, 0.9553], ["O", 0.5363, 0.0183, 0.4791], ["Zr", 0.6158, 0.4029, 0.6365], ["O", 0.5729, 0.7053, 0.5498], ["Zr", 0.0435, 0.4874, 0.6439], ["O", 0.7426, 0.5616, 0.9591], ["O", 0.7058, 0.0433, 0.7812], ["O", 0.776, 0.8111, 0.4769], ["O", 0.0441, 0.9751, 0.8045], ["O", 0.687, 0.2292, 0.8278], ["O", 0.3787, 0.3896, 0.8863], ["O", 0.8879, 0.379, 0.9818], ["O", 0.8995, 0.115, 0.8456], ["Si", 0.1077, 0.1013, 0.9298], ["O", 0.2069, 0.3995, 0.774], ["Si", 0.406, 0.1278, 0.8017], ["O", 0.3436, 0.6598, 0.7474], ["Zr", 0.7702, 0.9833, 0.8454], ["Si", 0.9084, 0.892, 0.9337], ["O", 0.5465, 0.6308, 0.796], ["Si", 0.3185, 0.4747, 0.5932], ["O", 0.5369, 0.8269, 0.7512], ["O", 0.6544, 0.6395, 0.8875], ["Zr", 0.4084, 0.6959, 0.5226], ["Si", 0.946, 0.5787, 0.5394], ["O", 0.1003, 0.5045, 0.7111], ["O", 0.5347, 0.0368, 0.6219], ["Zr", 0.6969, 0.6789, 0.8285], ["O", 0.2009, 0.1432, 0.5406], ["Zr", 0.763, 0.6456, 0.678], ["O", 0.7973, 0.6114, 0.5417], ["Si", 0.6188, 0.6124, 0.9363], ["O", 0.2212, 0.1792, 0.7108], ["Zr", 0.1321, 0.8358, 0.5166], ["O", 0.6819, 0.5852, 0.6162], ["Si", 0.3029, 0.2499, 0.5304], ["O", 0.1914, 0.9441, 0.7099], ["O", 0.6352, 0.116, 0.9839], ["O", 0.3819, 0.8596, 0.4466], ["Zr", 0.0611, 0.1089, 0.577], ["O", 0.272, 0.4537, 0.9625], ["O", 0.8824, 0.8759, 0.7114], ["O", 0.5659, 0.7349, 0.9591], ["O", 0.2314, 0.0504, 0.9526], ["O", 0.611, 0.8483, 0.8396], ["O", 0.6197, 0.3647, 0.8902], ["Si", 0.4488, 0.7282, 0.777], ["O", 0.9649, 0.1386, 0.7214], ["Si", 0.4941, 0.381, 0.917], ["O", 0.9926, 0.5027, 0.5797], ["Zr", 0.0566, 0.3245, 0.7365], ["Si", 0.0413, 0.1007, 0.8343], ["O", 0.6961, 0.2248, 0.4772], ["O", 0.7041, 0.0376, 0.6953], ["O", 0.8885, 0.8711, 0.8821], ["Zr", 0.2386, 0.5041, 0.9028], ["O", 0.2973, 0.8423, 0.5377], ["O", 0.7117, 0.4636, 0.8149], ["Zr", 0.0204, 0.7748, 0.8285], ["O", 0.7849, 0.9314, 0.9592], ["O", 0.4376, 0.5574, 0.4797], ["O", 0.1515, 0.3812, 0.8567], ["O", 0.8983, 0.371, 0.7055], ["Si", 0.465, 0.1347, 0.6543], ["O", 0.1341, 0.631, 0.989], ["Si", 0.5255, 0.9428, 0.868], ["O", 0.8669, 0.3709, 0.4446], ["Zr", 0.607, 0.1386, 0.5222], ["O", 0.9264, 0.2281, 0.5664], ["O", 0.0581, 0.5459, 0.905], ["O", 0.8206, 0.1002, 0.6261], ["O", 0.0972, 0.2088, 0.8012], ["O", 0.3177, 0.0433, 0.7723], ["O", 0.0698, 0.7645, 0.7631], ["Si", 0.8052, 0.2275, 0.5957], ["O", 0.6747, 0.4793, 0.691], ["Si", 0.6979, 0.6721, 0.5748], ["O", 0.1171, 0.6081, 0.8203], ["O", 0.8863, 0.6406, 0.8384], ["Si", 0.7185, 0.3569, 0.8531], ["O", 0.6405, 0.0135, 0.8901], ["O", 0.5087, 0.1884, 0.7703], ["O", 0.9998, 0.0059, 0.9399], ["Si", 0.2922, 0.0454, 0.7222], ["O", 0.4413, 0.2035, 0.5357], ["O", 0.7595, 0.8075, 0.5887], ["Zr", 0.0282, 0.936, 0.7391], ["O", 0.9523, 0.4167, 0.7824], ["O", 0.0034, 0.9338, 0.4771], ["O", 0.672, 0.8085, 0.6738], ["Si", 0.2003, 0.1979, 0.6588], ["Si", 0.2052, 0.3111, 0.8162], ["O", 0.6294, 0.6401, 0.4437], ["O", 0.2031, 0.7218, 0.4707], ["O", 0.0997, 0.3071, 0.6599], ["Zr", 0.8434, 0.8771, 0.5307], ["Zr", 0.7875, 0.455, 0.7541], ["O", 0.0086, 0.9466, 0.5579], ["O", 0.2717, 0.3626, 0.5623], ["O", 0.8052, 0.3269, 0.6348], ["O", 0.482, 0.2715, 0.9518], ["O", 0.2158, 0.5113, 0.6277], ["Zr", 0.8163, 0.1968, 0.6909], ["O", 0.5135, 0.5101, 0.9427], ["O", 0.4697, 0.0473, 0.8367], ["O", 0.0004, 0.7209, 0.5368], ["O", 0.3639, 0.7894, 0.8145], ["O", 0.4168, 0.0491, 0.6939], ["Zr", 0.7097, 0.8875, 0.7411], ["Zr", 0.6925, 0.9557, 0.636], ["O", 0.9815, 0.5218, 0.4925], ["O", 0.8541, 0.3637, 0.872], ["O", 0.3383, 0.2048, 0.6379], ["O", 0.4077, 0.8794, 0.8898], ["Zr", 0.1764, 0.6009, 0.7598], ["Si", 0.312, 0.7884, 0.8638], ["O", 0.3818, 0.8791, 0.9834], ["O", 0.124, 0.1098, 0.8778], ["O", 0.5665, 0.2413, 0.6633]]}, "structure_after_r2scan": {"lattice_angstrom": [[10.88, 0.0, 0.0], [0.0, 10.88, 0.0], [0.0, 0.0, 31.296]], "sites_fractional": [["Si", 0.0245, 0.0152, 0.4341], ["Si", 0.2241, 0.228, 0.4356], ["Si", 0.9661, 0.4751, 0.4407], ["Si", 0.271, 0.766, 0.4268], ["Si", 0.4782, 0.9683, 0.4355], ["Si", 0.7604, 0.2677, 0.4345], ["Si", 0.5138, 0.5415, 0.4343], ["Si", 0.7291, 0.7401, 0.4331], ["Si", 0.1191, 0.3777, 0.396], ["Si", 0.3727, 0.1215, 0.3946], ["Si", 0.1274, 0.8801, 0.3884], ["Si", 0.3761, 0.6251, 0.3855], ["Si", 0.6169, 0.38, 0.3949], ["Si", 0.872, 0.1223, 0.394], ["Si", 0.6231, 0.8777, 0.3898], ["Si", 0.8758, 0.6255, 0.395], ["Si", 0.9989, 0.2499, 0.3494], ["Si", 0.2537, 0.0037, 0.3465], ["Si", 0.9991, 0.7476, 0.3487], ["Si", 0.2446, 0.4951, 0.3481], ["Si", 0.4983, 0.2496, 0.35], ["Si", 0.7509, 0.0014, 0.3479], ["Si", 0.5017, 0.753, 0.3452], ["Si", 0.7484, 0.5008, 0.3494], ["Si", 0.125, 0.125, 0.3042], ["Si", 0.375, 0.375, 0.3042], ["Si", 0.125, 0.625, 0.3042], ["Si", 0.375, 0.875, 0.3042], ["Si", 0.625, 0.125, 0.3042], ["Si", 0.875, 0.375, 0.3042], ["Si", 0.625, 0.625, 0.3042], ["Si", 0.875, 0.875, 0.3042], ["Si", 0.0, 0.0, 0.2607], ["Si", 0.25, 0.25, 0.2607], ["Si", 0.0, 0.5, 0.2607], ["Si", 0.25, 0.75, 0.2607], ["Si", 0.5, 0.0, 0.2607], ["Si", 0.75, 0.25, 0.2607], ["Si", 0.5, 0.5, 0.2607], ["Si", 0.75, 0.75, 0.2607], ["Si", 0.125, 0.375, 0.2173], ["Si", 0.375, 0.125, 0.2173], ["Si", 0.125, 0.875, 0.2173], ["Si", 0.375, 0.625, 0.2173], ["Si", 0.625, 0.375, 0.2173], ["Si", 0.875, 0.125, 0.2173], ["Si", 0.625, 0.875, 0.2173], ["Si", 0.875, 0.625, 0.2173], ["Si", 0.0, 0.25, 0.1738], ["Si", 0.25, 0.0, 0.1738], ["Si", 0.0, 0.75, 0.1738], ["Si", 0.25, 0.5, 0.1738], ["Si", 0.5, 0.25, 0.1738], ["Si", 0.75, 0.0, 0.1738], ["Si", 0.5, 0.75, 0.1738], ["Si", 0.75, 0.5, 0.1738], ["Si", 0.125, 0.125, 0.1304], ["Si", 0.375, 0.375, 0.1304], ["Si", 0.125, 0.625, 0.1304], ["Si", 0.375, 0.875, 0.1304], ["Si", 0.625, 0.125, 0.1304], ["Si", 0.875, 0.375, 0.1304], ["Si", 0.625, 0.625, 0.1304], ["Si", 0.875, 0.875, 0.1304], ["Si", 0.0016, 0.0006, 0.085], ["Si", 0.252, 0.2483, 0.0858], ["Si", 0.0007, 0.4983, 0.0891], ["Si", 0.2503, 0.7515, 0.0862], ["Si", 0.4987, 0.0017, 0.0877], ["Si", 0.7532, 0.2475, 0.0857], ["Si", 0.5029, 0.4983, 0.0849], ["Si", 0.75, 0.7486, 0.0868], ["Si", 0.1213, 0.3735, 0.0451], ["Si", 0.3794, 0.1255, 0.0413], ["Si", 0.1275, 0.8782, 0.0406], ["Si", 0.3775, 0.6275, 0.0425], ["Si", 0.6305, 0.372, 0.0406], ["Si", 0.8791, 0.1242, 0.0397], ["Si", 0.6229, 0.8758, 0.0453], ["Si", 0.8793, 0.6224, 0.0455], ["Si", 0.986, 0.2733, 0.9972], ["Si", 0.2762, 0.9827, 0.9975], ["Si", 0.0192, 0.7266, 0.0017], ["Si", 0.2236, 0.5219, 0.0054], ["Si", 0.5313, 0.2205, 0.9982], ["Si", 0.7307, 0.01, 0.0009], ["Si", 0.4808, 0.7774, 0.0007], ["Si", 0.7834, 0.4785, 0.0013], ["O", 0.726, 0.0075, 0.5511], ["O", 0.2771, 0.287, 0.48], ["O", 0.7121, 0.2583, 0.7417], ["O", 0.3146, 0.6476, 0.884], ["O", 0.4476, 0.4391, 0.6104], ["O", 0.1216, 0.1228, 0.4494], ["Si", 0.645, 0.1746, 0.7775], ["O", 0.1223, 0.0904, 0.6317], ["O", 0.0547, 0.2232, 0.9532], ["O", 0.158, 0.8194, 0.861], ["O", 0.798, 0.8315, 0.7986], ["Zr", 0.9725, 0.4783, 0.8523], ["O", 0.3234, 0.5862, 0.5578], ["O", 0.7668, 0.6315, 0.7374], ["O", 0.6739, 0.256, 0.5738], ["O", 0.9216, 0.6185, 0.6545], ["O", 0.3197, 0.2309, 0.8201], ["O", 0.9546, 0.7664, 0.9564], ["O", 0.5323, 0.012, 0.4813], ["Zr", 0.6127, 0.3921, 0.6297], ["O", 0.5674, 0.6945, 0.5448], ["Zr", 0.0426, 0.4865, 0.6404], ["O", 0.7335, 0.5575, 0.9608], ["O", 0.6972, 0.0345, 0.778], ["O", 0.7705, 0.8085, 0.4779], ["O", 0.0345, 0.9706, 0.8046], ["O", 0.6794, 0.221, 0.8247], ["O", 0.3671, 0.3762, 0.8873], ["O", 0.8827, 0.3762, 0.9834], ["O", 0.8886, 0.1081, 0.8459], ["Si", 0.1006, 0.096, 0.9304], ["O", 0.1959, 0.3938, 0.7723], ["Si", 0.3956, 0.121, 0.7991], ["O", 0.3373, 0.6532, 0.7458], ["Zr", 0.7587, 0.9763, 0.844], ["Si", 0.8996, 0.8874, 0.9337], ["O", 0.5376, 0.6249, 0.7956], ["Si", 0.3138, 0.4719, 0.5904], ["O", 0.531, 0.8197, 0.7495], ["O", 0.65, 0.6333, 0.8876], ["Zr", 0.401, 0.6901, 0.5175], ["Si", 0.9432, 0.5719, 0.5356], ["O", 0.0908, 0.5026, 0.7094], ["O", 0.5291, 0.0317, 0.6188], ["Zr", 0.6876, 0.6735, 0.8284], ["O", 0.2106, 0.1325, 0.5394], ["Zr", 0.7537, 0.6362, 0.6717], ["O", 0.7922, 0.587, 0.5367], ["Si", 0.6117, 0.6066, 0.9363], ["O", 0.2168, 0.1739, 0.7081], ["Zr", 0.1286, 0.8272, 0.5154], ["O", 0.6769, 0.5742, 0.6105], ["Si", 0.3025, 0.2482, 0.5294], ["O", 0.1872, 0.9383, 0.7064], ["O", 0.632, 0.1143, 0.9857], ["O", 0.3842, 0.8512, 0.449], ["Zr", 0.0641, 0.1044, 0.5729], ["O", 0.2639, 0.4534, 0.9622], ["O", 0.8815, 0.8758, 0.713], ["O", 0.5563, 0.7286, 0.959], ["O", 0.2259, 0.0484, 0.9533], ["O", 0.5998, 0.8409, 0.8398], ["O", 0.6074, 0.3562, 0.8863], ["Si", 0.4419, 0.7222, 0.7753], ["O", 0.9593, 0.1362, 0.7197], ["Si", 0.4872, 0.3725, 0.9161], ["O", 0.9927, 0.5009, 0.5771], ["Zr", 0.0468, 0.3229, 0.7344], ["Si", 0.0306, 0.0959, 0.8345], ["O", 0.701, 0.2129, 0.4785], ["O", 0.7011, 0.0293, 0.6902], ["O", 0.8761, 0.8664, 0.8822], ["Zr", 0.2312, 0.4959, 0.902], ["O", 0.2877, 0.8338, 0.5396], ["O", 0.702, 0.4563, 0.8115], ["Zr", 0.0109, 0.7688, 0.8266], ["O", 0.7779, 0.9327, 0.959], ["O", 0.4345, 0.5451, 0.4782], ["O", 0.1436, 0.3761, 0.8546], ["O", 0.8889, 0.3656, 0.7039], ["Si", 0.4619, 0.129, 0.6517], ["O", 0.1274, 0.6293, 0.9895], ["Si", 0.5128, 0.9371, 0.8666], ["O", 0.8652, 0.3668, 0.4488], ["Zr", 0.6035, 0.133, 0.5225], ["O", 0.9256, 0.2211, 0.5626], ["O", 0.0498, 0.5372, 0.9033], ["O", 0.8185, 0.0975, 0.6241], ["O", 0.0859, 0.203, 0.8009], ["O", 0.3073, 0.0377, 0.7692], ["O", 0.0663, 0.7649, 0.7622], ["Si", 0.8079, 0.224, 0.5933], ["O", 0.6678, 0.4694, 0.6854], ["Si", 0.6944, 0.6582, 0.5678], ["O", 0.1051, 0.6023, 0.8175], ["O", 0.8773, 0.6352, 0.8377], ["Si", 0.7083, 0.35, 0.8497], ["O", 0.6278, 0.0106, 0.8879], ["O", 0.4998, 0.1807, 0.7684], ["O", 0.9972, 0.9959, 0.9403], ["Si", 0.2875, 0.0401, 0.7186], ["O", 0.444, 0.2121, 0.5356], ["O", 0.7594, 0.7905, 0.5829], ["Zr", 0.0269, 0.9392, 0.7381], ["O", 0.9408, 0.4123, 0.7801], ["O", 0.9962, 0.9374, 0.4789], ["O", 0.6751, 0.8055, 0.6688], ["Si", 0.1963, 0.1972, 0.6564], ["Si", 0.1955, 0.3049, 0.8141], ["O", 0.6269, 0.6364, 0.4461], ["O", 0.2097, 0.7126, 0.4717], ["O", 0.0998, 0.3096, 0.6586], ["Zr", 0.8434, 0.8792, 0.5292], ["Zr", 0.7761, 0.4502, 0.75], ["O", 0.0086, 0.9394, 0.5589], ["O", 0.2609, 0.3549, 0.563], ["O", 0.811, 0.322, 0.6328], ["O", 0.48, 0.2664, 0.9523], ["O", 0.2157, 0.5146, 0.6263], ["Zr", 0.8099, 0.1911, 0.6878], ["O", 0.5075, 0.5024, 0.941], ["O", 0.456, 0.0384, 0.8344], ["O", 0.9871, 0.7179, 0.5346], ["O", 0.3553, 0.7831, 0.8129], ["O", 0.4143, 0.0443, 0.6917], ["Zr", 0.7039, 0.8801, 0.7366], ["Zr", 0.69, 0.9518, 0.6284], ["O", 0.9933, 0.5179, 0.4903], ["O", 0.8429, 0.3593, 0.8697], ["O", 0.3349, 0.1996, 0.6361], ["O", 0.3951, 0.8735, 0.8887], ["Zr", 0.1673, 0.5996, 0.7573], ["Si", 0.3025, 0.7802, 0.862], ["O", 0.3781, 0.8779, 0.9843], ["O", 0.1141, 0.106, 0.878], ["O", 0.5642, 0.2346, 0.6608]]}, "definitions": "The barrier for holes is the channel's valence edge less the insulator's, and that for electrons is the insulator's conduction edge less the channel's. By our own rule, the glass's valence edge passes over one filled level for every 20 anions, which in oxides usually puts it 0.2 to 0.7 eV under the highest, and with nitrogen can put it further. Its conduction edge passes over up to as many empty levels that are spread over fewer than ten atoms.", "run_times": ["r²SCAN and HSE06 on the channel's crystal in our DFT code (8 atoms): 26 s on 16 vCPUs (Intel Xeon).", "melt, quench and vibrations of the glass with PET-MAD, 6 runs (108 atoms): 3,154 to 3,234 s each on 4 vCPUs (AMD EPYC).", "r²SCAN relaxation of the glass in our DFT code, 6 runs (108 atoms): 109 to 678 s each on 16 vCPUs (AMD EPYC, Intel Xeon).", "levels of the glass in our DFT code, once with HSE06 and twice with dielectric-dependent PBE0, 6 runs (108 atoms): 219 to 726 s each on 16 vCPUs (AMD EPYC, Intel Xeon).", "melt and quench of the insulator on the channel with PET-MAD, 10 runs (224 atoms): 966 to 2,004 s each on 16 vCPUs (AMD EPYC, Intel Xeon).", "r²SCAN relaxation of the stack in our DFT code, 10 runs (224 atoms): 88 to 419 s each on 16 vCPUs (AMD EPYC, Intel Xeon)."]}